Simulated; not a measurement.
{"formula": "LaMo3(BO3)4", "space_group": "R32", "property": "lattice thermal conductivity", "of": {"temperature_K": 300}, "method": {"name": "the phonons' Boltzmann equation with three-phonon, four-phonon and isotope scattering but none by spins, and wave-like tunnelling between branches, on forces from r²SCAN+U", "program": "The DFT code, phono3py 4.13 and FourPhonon 1.3, with our own scripts for the force constants", "known_error": "In our test of r²SCAN near 300 K on 44 crystals that are bonded in three dimensions, it lay typically 13% above single crystals' measured values and 50% above polycrystals', and one in ten was off by a factor of 2. None of those was a metal or a magnet, or held hydrogen."}, "notes": ["The crystal is taken as perfectly ordered, and any mixing of its elements on one kind of site, as in a solid solution, would usually lower the conductivity, and greatly if their masses differ widely.", "The conductivity is a mean over directions, for the perfect lattice as it is at 0 K, whether or not that survives to this temperature.", "The force constants were fitted to the forces in 36 randomly displaced supercells, with Born charges found by perturbation theory with PBEsol+U, on the crystal as relaxed in that, with a U of 4.38 eV on Mo.", "The strongest bonds set the cubic forces' share, which says little of a loosely held atom.", "The carriers' medians are weighted by the heat that each mode carries, and that of the free path needn't be the product of the other two. These medians follow whichever modes still carry the heat, so more scattering can raise them.", "Branches are counted from the lowest at each wavevector.", "The phonons' mesh has 375 wavevectors, and a listed mode's share of the heat is that of all its equivalent wavevectors together. The modes nearest Γ also stand for the longer waves that the mesh misses, so their shares, and those of the lowest frequencies, depend on the mesh. The four-phonon rates are sampled at random, so the lifetime and share of a mode that is scattered mostly that way can be far off.", "Tunnelling between branches is in the conductivity, and is left out of the shares of the heat and of the medians.", "An element's sites are numbered in the order in which the structure lists them.", "The heat capacity and the diffusivity too are the vibrations' alone.", "Wavevectors q are in the reciprocal axes of the conventional cell. After ≡ comes the shortest equivalent one.", "The remaining notes are on the crystal's structure and ground state.", "The gap in r²SCAN+U may be too narrow, but a U on Mo or W can also open a gap in a crystal that is really a metal.", "r²SCAN+U can choose the wrong magnetic order, or give one to a crystal that really has none."], "caution": "Some of these results are doubtful; see the notes after them.", "values": {"conductivity_W_per_m_K": 3.0, "conductivity_by_axis_W_per_m_K": {"a": 2.7, "b": 2.7, "c": 3.5}, "isotopically_pure_conductivity_W_per_m_K": 3.0, "conductivity_in_100_nm_grains_W_per_m_K": 2.4, "conductivity_by_axis_within_one_100_nm_grain_W_per_m_K": {"a": 2.3, "b": 2.3, "c": 2.7}, "frequency_below_which_heat_is_carried_in_100_nm_grains_cm-1": {"50%": 89, "90%": 204}, "percent_of_heat_by_the_lowest_three_branches_in_100_nm_grains": 47, "lattice_thermal_diffusivity_mm2_per_s": 1.3, "isochoric_heat_capacity_MJ_per_m3_K": 2.34, "heat_carriers": {"median_free_path_nm": 8.1, "median_speed_km_per_s": 2.5, "median_lifetime_ps": 3.3, "percent_of_heat_capacity_that_carries_half_the_heat": 1.9}, "frequency_below_which_heat_is_carried_cm-1": {"50%": 72, "90%": 190}, "percent_of_heat_by_frequency_cm-1": {"0 to 25": 8, "25 to 50": 31, "50 to 75": 12, "75 to 100": 15, "100 to 125": 10, "125 to 150": 6, "150 to 175": 6, "175 to 200": 5, "200 to 225": 3, "225 to 250": 1, "over 250": 4}, "percent_of_heat_by_branch": {"1": 23, "2": 26, "3": 8, "4": 8, "5": 5, "6": 5, "7 to 60": 25}, "modes_that_carry_the_most_heat": [{"branch": 2, "at": "q = (1/5, 0, 1/5)", "equivalent_wavevectors": 6, "frequency_cm-1": 33, "speed_km_per_s": 3.2, "lifetime_ps": 39, "percent_of_heat": 7.5}, {"branch": 2, "at": "q = (1/5, 0, 0)", "equivalent_wavevectors": 6, "frequency_cm-1": 31, "speed_km_per_s": 4.3, "lifetime_ps": 18, "percent_of_heat": 6.5}, {"branch": 1, "at": "q = (0, 1/5, 1/5)", "equivalent_wavevectors": 6, "frequency_cm-1": 35, "speed_km_per_s": 3.8, "lifetime_ps": 18, "percent_of_heat": 4.5}, {"branch": 1, "at": "q = (1/5, 0, 0)", "equivalent_wavevectors": 6, "frequency_cm-1": 21, "speed_km_per_s": 2.9, "lifetime_ps": 22, "percent_of_heat": 3.8}, {"branch": 2, "at": "q = (0, 0, 1/5)", "equivalent_wavevectors": 2, "frequency_cm-1": 27, "speed_km_per_s": 3.2, "lifetime_ps": 36, "percent_of_heat": 3.0}, {"branch": 1, "at": "q = (1/5, 0, 1/5)", "equivalent_wavevectors": 6, "frequency_cm-1": 24, "speed_km_per_s": 2.4, "lifetime_ps": 21, "percent_of_heat": 2.2}, {"branch": 1, "at": "q = (1/5, 1/5, 1/5)", "equivalent_wavevectors": 12, "frequency_cm-1": 42, "speed_km_per_s": 4.1, "lifetime_ps": 4.5, "percent_of_heat": 2.2}, {"branch": 3, "at": "q = (0, 0, 1/5)", "equivalent_wavevectors": 2, "frequency_cm-1": 48, "speed_km_per_s": 5.5, "lifetime_ps": 8.1, "percent_of_heat": 2.0}], "heat_capacity_weighted_anharmonic_linewidth_percent_of_frequency": 2.6, "cubic_forces_at_classical_thermal_displacements_percent_of_harmonic": 13, "four_phonon_percent_of_heat_carrying_phonons_scattering": 31, "tunnelling_percent_of_conductivity": 14}, "structure": {"cell": {"a": 9.876, "c": 8.031}, "sites": [["La", "3a", 0, 0, 0], ["Mo", "9d", 0.5529, 0, 0], ["B", "3b", 0, 0, 0.5], ["B", "9e", 0.4443, 0, 0.5], ["O", "9e", 0.5847, 0, 0.5], ["O", "9e", 0.8608, 0, 0.5], ["O", "18f", 0.0231, 0.2149, 0.1783]], "relaxed_in": "r²SCAN+U (U = 2.7 eV on Mo)", "starting_structure": "a calculated one from the Alexandria database"}, "ground_state": {"method": "r²SCAN+U", "program": "dft", "energy_above_hull_meV_per_atom": 27, "magnetic_order": "antiferromagnetic"}, "notes_on_the_results": {"notes": ["The forces are those of the antiferromagnetic state that was calculated, at 0 K. Its spins then have less symmetry than the crystal, so the fit averages the force constants over their domains, and misses the harmonic forces by 0.7%. Heat that the spins carry is left out, and so is their scattering of phonons. That scattering would lower the lattice's part, above all where the spins are disordered. In our test at 300 K, MnF₂, MnO and MnTe, and NiO and Fe₂O₃ with a U, came out at 0.7 to 1.4 times their measured conductivities, but Cr₂O₃ at 3.4 times.", "The conductivity would be 68% higher without four-phonon scattering, and unchanged in the relaxation-time approximation. The rise without four-phonon scattering is more than those collisions' share suggests, partly since it rests on modes with little other scattering, which are sampled coarsely.", "Our own correction for the longest sound waves, which phono3py's mesh samples poorly, gives 12% of the conductivity.", "The grains' walls are taken to scatter every phonon. The conductivity in grains includes 0.40 W/(m K) of tunnelling, which was calculated again with the walls' scattering added to the modes' widths. The values by axis within one grain include tunnelling.", "Tunnelling isn't calculated again for the mean values without four-phonon scattering and with one isotope of each element, but is held at 0.40 W/(m K).", "By the fitted force constants, the lowest optical mode at Γ is 49 cm⁻¹, with 47% of its kinetic energy on La, 35% on O (19% on O3 and 12% on O1) and 16% on Mo; and the lowest mode of the waves that double the cell, at q = (0, 1/2, 1) ≡ (1/2, 1/2, 0), is 42 cm⁻¹, with 55% of its kinetic energy on O (38% on O1 and 11% on O3) and 34% on Mo. A mode can be low because its atoms are heavy, so these shares needn't show which atom is held most loosely.", "A separate calculation of its harmonic spectrum, by frozen waves, found no imaginary mode at its own wavevectors.", "The remaining notes are on the crystal's structure and ground state.", "A U works against bonds between atoms of Mo or W, and favours moments in their place. In this crystal, atoms of Mo or W have moments, and their polyhedra share edges or faces. Not all such neighbours really bond. But if these do, their moments, their couplings and the gap may be false, and a form with shorter bonds may be more stable. An oxide may also seem much more stable than it is: of 36 with such moments, the U lowered the energy above the hull in 28, and by over 100 meV per atom in 11."]}, "run_times": {"this_property": ["Drawing of randomly displaced supercells: 3 s on 4 vCPUs (AMD EPYC).", "r²SCAN+U single point, 40 runs (spin-polarised): from 17 s (120 atoms, 2 k-points) to 2.4 min (200 atoms, 6 k-points) on 16 vCPUs (AMD EPYC), summing to 29 min.", "PBEsol+U single point, 2 runs (40 atoms, spin-polarised): 11 s (24 k-points) and 35 s (96 k-points) on 16 vCPUs (AMD EPYC).", "PBEsol+U relaxation (40 atoms, 24 k-points, spin-polarised, 6 steps): 22 s on 16 vCPUs (AMD EPYC).", "PBEsol+U single point with band energies, 3 runs (40 atoms, 96 k-points, spin-polarised): from 37 s (bands at 15 k-points) to 94 s (bands at 80 k-points) on 16 vCPUs (AMD EPYC), summing to 3.1 min.", "PBEsol+U DFPT permittivity and Born charges with their ground state (40 atoms, 24 k-points, further k-points of its own for the field's response, spin-polarised): 56 s on 16 vCPUs (AMD EPYC).", "phono3py and FourPhonon, phonon Boltzmann transport with three-phonon scattering and randomly sampled four-phonon processes, after a fit of force constants to given forces (20 atoms, 375 three-phonon q-points): 3.9 min on 16 vCPUs (Intel Xeon).", "Together these used 10 vCPU-hours."]}}